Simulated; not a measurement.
{"formula": "SiO2", "space_group": "P3_221", "property": "doping limits", "method": {"name": "r²SCAN supercells of the charged native defects, at one k-point, corrected for their size, and set against HSE06's band edges, with the energies of some that come near setting a limit from a larger supercell of 162 atoms", "program": "VASP 6.6.1, with our DFT code for the band edges and the permittivity, and pydefect 0.10.1 for the correction", "known_error": "Where two crystals' limits differed by 0.75 eV or more, the one with the lower value had reached the higher measured carrier density in 26 of 26 p-type pairs, mostly against three oxides, and 36 of 47 n-type ones, and in wide gaps the limits can be too hopeful by 0.7 eV or more."}, "notes": ["The limits are from vacancies of Si and O; interstitial Si and O; the antisites O on Si and Si on O. Net charges are in brackets, with any spin. With its electrons paired, each is taken at its usual charges, or, if it has none, at growing charges of both signs, up to one that is too great for it, and beyond 4 only as far as its ions' full charges lead. Unpaired electrons are tried where one of those states has a level for them. A listed state needn't be the defect's stable one anywhere in the gap, and at a high charge may include carriers that the host traps beside it. The supercell has 72 atoms, and its images lie 9.8 Å apart. There, at one mean-value k-point, away from Γ, VASP relaxed 44 defect structures with PBEsol, and then, with r²SCAN, each defect's best at each charge that it held. A relaxation stops, often at its first step in the second functional, once it is predicted to gain under 4 meV more in the first or 8 meV in the second, and that gain is counted. One that runs out of steps may have up to 50 meV left. The size correction (after Kumagai and Oba) uses a static permittivity of 4.4 to 4.6 by axis.", "A limit is the Fermi level at which the first of these native defects costs nothing, and says nothing of whether a dopant dissolves or is shallow.", "The remaining notes are on the crystal's structure and ground state.", "The gap in r²SCAN is typically 20 to 30% too narrow, by our tests."], "caution": "Some of these results are doubtful; see the notes after them.", "structure": {"cell": {"a": 4.923, "c": 5.418}, "sites": [["Si", "3a", 0.4693, 0, "2/3"], ["O", "6c", 0.1448, 0.7315, 0.5483]], "relaxed_in": "r²SCAN", "starting_structure": "a measured one from the Crystallography Open Database"}, "values": {"host_band_gap_eV": 7.78, "p_type_limit_above_valence_band_eV": 0.16, "n_type_limit_below_conduction_band_eV": -0.06, "growth_for_these_limits": "the best for each doping", "are_only_lower_bounds": true}, "ground_state": {"method": "r²SCAN", "program": "our DFT code", "energy_above_hull_meV_per_atom": 0, "magnetic_order": "none"}, "notes_on_the_results": {"notes": ["Aligned by the mean electrostatic potential, HSE06's valence-band top lies 0.88 eV below r²SCAN's, and its conduction-band bottom 0.30 eV above r²SCAN's, whose gap is 6.60 eV with the supercell's settings. The chemical potentials are bounded by the crystal's competing phases, calculated in our DFT code with r²SCAN at 0 K, and by O₂ at 1000 K and 1 bar, with free energies from CODATA and the NIST-JANAF tables. Any lower form of its own formula is ignored.", "With r²SCAN, VASP also relaxed the defects that come within 0.2 eV of setting a limit in a larger supercell, of 162 atoms whose images lie 13.8 Å apart, and corrected them likewise. That changed their energies by +0.12 eV for the O vacancy (2+) and +0.18 eV for interstitial O (2−). The results include those changes, while the structures and the other defects' energies are the first cell's. The first cell alone gave a p-type limit of 0.22 eV and an n-type limit of 0.03 eV. In our tests, doubling the cell once more moved such defects' pinning levels by 0.03 eV on average, either way, and by 0.16 at most.", "p-type limit: 0.16 eV, counted from the valence-band top into the gap. With the Fermi level there, the O vacancy (2+) costs nothing. This is in the growth that favours p-type doping most, with chemical potentials, counted from the elements at 0 K, of −6.86 eV for Si and −1.10 eV for O, in equilibrium with O₂ gas at 1000 K and 1 bar.", "In that growth, with the Fermi level at the valence-band top, the formation energies, in the order in which the donors would pin it, are −0.33 eV for the O vacancy (2+), 1.72 eV for interstitial Si (4+), 3.23 eV for interstitial Si (3+, spin 1/2), 4.66 eV for Si on O (4+), 6.82 eV for Si on O (3+, spin 1/2), 2.70 eV for the O vacancy (+, spin 1/2), 8.43 eV for Si on O (2+), 9.73 eV for O on Si (2+), 9.03 eV for O on Si (+, spin 1/2) and 12.52 eV for Si on O (+, spin 1/2). Where a defect costs more at a greater charge, by these energies it never takes that charge with the Fermi level in the gap. For a lower form of Si on O (2+) there is only a rough estimate from PBEsol, by which it would pin the Fermi level later. Around the O vacancy (2+), one Si atom nearby moves 1.3 Å away from the site, and then has 4 O at 1.58 to 1.83 Å.", "n-type limit: −0.06 eV, counted from the conduction-band bottom into the gap, and so inside the band. Only with the Fermi level there would interstitial O (2−) cost nothing. In a gap this wide, the error in that edge leaves it open whether n-type doping is hindered. This is in the growth that favours n-type doping most, with chemical potentials, counted from the elements at 0 K, of 0.00 eV for Si and −4.53 eV for O, in equilibrium with elemental Si.", "In that growth, with the Fermi level at the conduction-band bottom, the formation energies, in the order in which the acceptors would pin it, are 0.12 eV for interstitial O (2−), 1.48 eV for Si on O (2−), 2.28 eV for Si on O (−, spin 1/2), 3.23 eV for interstitial O (−, spin 1/2), 13.23 eV for O on Si (2−) and 16.41 eV for O on Si (−, spin 1/2). For the Si vacancy (4−), a lower form of O on Si (2−), O on Si (4−), O on Si (6−) and O on Si (3−) there is only a rough estimate from PBEsol, by which each would pin the Fermi level later. Interstitial O (2−) has 2 Si at 1.70 Å, and 2 O atoms have moved 0.7 to 0.8 Å away from it.", "HSE06 often falls short in a gap this wide. DD-RSH-CAM, a hybrid whose exact exchange follows the crystal's screening in r²SCAN, puts the band edges 10.9 eV apart, by our DFT code and without spin–orbit coupling. In oxides that is often 0.5 eV or more too wide. With its edges in place of HSE06's, the same defects would give a p-type limit of 2.34 eV and an n-type limit of 0.84 eV. That can't be trusted across so large a difference, but the limits from HSE06 are probably too hopeful.", "O on Si (4+), O on Si (3+), Si on O (6+) and Si on O (5+) are left out, since each doesn't hold that charge here, and takes electrons from the valence band or from distant atoms. Si on O (4−) and Si on O (3−) are left out, since each doesn't hold that charge here, and gives electrons to the conduction band or to distant atoms. Whether a defect holds a charge was tested only in PBEsol or r²SCAN, so a state that is left out might be held with the Fermi level between r²SCAN's band edge and HSE06's. Both limits lie beyond r²SCAN's own band edges, so such a state could pin the Fermi level sooner. One of the runs for O on Si (2+) gave no usable energy, so a cheaper form may have been missed.", "A self-trapped hole in the perfect crystal, which isn't counted here, costs nothing with the Fermi level 0.68 eV above the valence-band top, so by this method it pins the Fermi level there first."]}, "run_times": {"this_property": ["Our DFT code, r²SCAN single point (9 atoms, 5×5×5 k-mesh): 3 s on 4 vCPUs (AMD EPYC).", "Our DFT code, HSE06 single point with band energies (9 atoms, 4×4×4 k-mesh, bands at 3 k-points): 11 s on 16 vCPUs (AMD EPYC).", "Our DFT code, r²SCAN single point with band energies (9 atoms, 180 k-points, bands at 4 k-points): 4 s on 4 vCPUs (AMD EPYC).", "Our DFT code, r²SCAN DFPT Γ-point phonons, permittivity and Born charges with their ground state (9 atoms, 5×5×5 k-mesh, 5×5×5 k-mesh for the density and further k-points of its own for the field's response): 11 s on 16 vCPUs (AMD EPYC).", "pydefect, finite-size charge corrections, 61 runs: 2 to 3 s each on 4 vCPUs, summing to 2.2 min.", "Our DFT code, r²SCAN DFPT permittivity and Born charges with their ground state (9 atoms, 5×5×5 k-mesh, 5×5×5 k-mesh for the density and further k-points of its own for the field's response): 7 s on 4 vCPUs (AMD EPYC 9R45).", "Our DFT code, RPA@r²SCAN dielectric matrix at one q-point with its ground state (9 atoms, 9 k-points, 1,021 empty bands, 150 eV screening cutoff): 10 s on 16 vCPUs (AMD EPYC).", "Our DFT code, DD-RSH-CAM single point (9 atoms, 4×4×4 k-mesh): 12 s on 16 vCPUs (AMD EPYC).", "Our DFT code, DD-RSH-CAM's screened stand-in single point with band energies (9 atoms, 4×4×4 k-mesh, bands at 3 k-points): 17 s on 16 vCPUs (AMD EPYC).", "Its runs, timed or not, include those on the perfect crystal, and any on an element, but not those behind its hull of competing phases."]}}